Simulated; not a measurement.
{"formula": "TaAg2Au8", "space_group": "Immm", "property": "optical response and colour of a metal", "method": {"name": "r²SCAN", "program": "dft", "known_error": "In our tests on 21 metals, its reflectance near 633 nm missed the measured one by 4 percentage points in the median, but by 19 to 28 in copper, TiN and AuAl₂, and in an earlier test by 38 in VN."}, "notes": ["The spectrum is that of independent particles, without local fields or spin–orbit coupling. The free electrons' damping isn't calculated, but taken as 0.1 eV. The transitions between bands are smeared by 0.1 eV, and their lifetimes, which would smooth peaks and dips, are left out.", "A reflectance is a flat surface's at normal incidence, and the colour is that of its mirror reflection in daylight. They and ε are means over polarisations. The film is free-standing and has that mean ε, and the sunlight is AM1.5G. The sphere is far smaller than the wavelength, and a value for a range is a mean over photon energy.", "r²SCAN puts the filled d bands of Au too high, so any transitions from them begin too low, in a true metal by some tenths of an eV.", "The lowest plasmon is taken as the first energy at which ε₁ rises through zero with an ε₂ under 2, or under 5 if that zero is sharp."], "values": {"unscreened_plasma_energy_of_free_electrons_eV": 3.66, "least_unscreened_plasma_energy_over_polarisations_eV": 3.28, "polarisation_of_plasmon_and_onset": "along b", "lowest_plasmon_eV": null, "interband_onset_eV": null, "reflectance_percent": {"450 nm": 62, "550 nm": 62, "633 nm": 60, "650 nm": 60}, "permittivity_at_633_nm": {"ε1": -2.3, "ε2": 28}, "interband_ε2": {"0.5 eV": 50, "0.75 eV": 42, "1 eV": 40, "1.25 eV": 39, "1.5 eV": 39, "2 eV": 28, "3 eV": 12, "5 eV": 5.9}, "plasmonic_quality_−ε1/ε2_at_633_nm": 0.08, "colour_CIELAB": {"L*": 83, "a*": -1, "b*": 0, "C*": 1}, "sunlight_absorbed_by_an_opaque_piece_percent": 38, "daylight_through_a_10_nm_film_percent": 18, "width_of_hyperbolic_range_eV": 0.0, "absorption_of_a_small_sphere_in_water_um2_per_um3": {"400 to 700 nm": 14, "700 to 1350 nm": 3.8}, "mean_interband_ε2_from_800_to_2500_nm": 41}, "structure": {"cell": {"a": 4.039, "b": 8.654, "c": 11.559}, "sites": [["Ta", "2a", 0, 0, 0], ["Ag", "4i", 0, 0, 0.36], ["Au", "4h", 0, 0.267, 0.5], ["Au", "4j", 0.5, 0, 0.1755], ["Au", "8l", 0, 0.2465, 0.1642]], "relaxed_in": "r²SCAN", "starting_structure": "a calculated one from the Alexandria database"}, "ground_state": {"method": "r²SCAN", "program": "dft", "energy_above_hull_meV_per_atom": 98, "magnetic_order": "none"}, "notes_on_the_results": {"notes": ["The free electrons' plasma energy is 3.66 eV (3.7 along a, 4.0 along b and 3.3 along c). The plasmon is given for light polarised along b, where the crystal conducts best. That polarisation's ε₁ first rises through zero at 0.97 eV, but with an ε₂ of 31 that is too damped to count as a plasmon. That polarisation has no plasmon up to 23 eV.", "For light polarised along b, the ε₂ of the transitions between bands is already over 1 at 0.3 eV, the lowest energy that is looked at, so no onset is given.", "At 633 nm, by axis, ε is −5.2 + 36i along a, −5.2 + 20i along b and 3.4 + 28i along c. Depending on the polarisation, it reflects 65% along a, 59% along b and 57% along c, a contrast of 8 points.", "The absorption of a small sphere of it in water has no strong, clear peak between 0.5 and 5 eV, but rises to 87 μm² per μm³ by 5 eV. The sphere's plasmon needs ε₁ near −3.5 and a small ε₂.", "From 0.52 eV to 0.97 eV, ε₁ is negative for one polarisation and positive for another, and that is the widest of several such stretches. But to count as hyperbolic it has to be larger in size than ε₂ in both, and no such range is 0.05 eV wide. Within that stretch it comes nearest at 0.75 eV, where ε is 3.4 + 57i along a, −20 + 43i along b and 16 + 35i along c."]}, "run_times": {"this_property": ["r²SCAN single point with independent-particle optics (11 atoms, 288 k-points, 144-point k-mesh for the optics, 168 bands, k·p interpolation between the k-points): 2.5 min on 4 vCPUs (Intel Xeon)."]}}